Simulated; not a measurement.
{"formula": "La2Bi4O9", "space_group": "C2", "property": "band gap under pressure", "method": {"name": "r²SCAN, from cells of slightly less and more volume with the shape and atoms relaxed, at 0 K", "program": "dft", "known_error": "In our tests of r²SCAN on nine mostly stiff crystals without moments, the gap's dE/d ln V was on average 1.0 eV from the measured one and its dE/dP 7 meV per GPa, though a soft crystal's error per GPa can be many times that."}, "notes": ["The slopes leave out spin–orbit coupling, which can change them.", "The remaining notes are on the crystal's structure and ground state.", "The gap in r²SCAN is typically 20 to 30% too narrow, by our tests."], "caution": "Some of these results are doubtful; see the notes after them.", "values": {"gap_slope_with_pressure_meV_per_GPa": null, "gap_slope_with_log_volume_eV": null, "least_direct_gap_slope_with_log_volume_eV": 4.49, "hydrostatic_bulk_modulus_GPa": 75.5}, "structure": {"cell": {"a": 18.259, "b": 4.041, "c": 6.92, "beta": 97.52}, "sites": [["La", "4c", 0.2437, 0, 0.751], ["Bi", "4c", 0.0774, 0.5328, 0.8745], ["Bi", "4c", 0.0857, 0.997, 0.347], ["O", "2a", 0, 0.9271, 0], ["O", "4c", 0.1024, 0.9452, 0.6813], ["O", "4c", 0.1066, 0.5106, 0.2102], ["O", "4c", 0.1959, 0.4992, 0.9106], ["O", "4c", 0.2016, 0.0071, 0.3874]], "relaxed_in": "r²SCAN", "starting_structure": "a calculated one from the Alexandria database"}, "ground_state": {"method": "r²SCAN", "program": "dft", "energy_above_hull_meV_per_atom": 58, "band_gap_eV": 1.98, "band_gap_with_spin_orbit_eV": 1.91, "magnetic_order": "none"}, "notes_on_the_results": {"notes": ["With 2% less and more volume (steps of 0.02 in ln V), and the shape and atoms relaxed, the pressure changes by +1.63 and −1.39 GPa, which is a bulk modulus of 75.5 GPa. Each 1% of volume changes a by 0.40%, b by 0.35% and c by 0.21%, and the angles too.", "The r²SCAN gap changes by −89 meV when squeezed and by +68 meV when stretched. Those make no single slope, as the bottom of the conduction bands moves to another k-point when stretched. The squeezed side alone gives a dE/d ln V of 4.43 eV and the stretched side 3.41, and neither counts as a result.", "The least direct gap changes by −94 meV when squeezed and by +86 meV when stretched, so its dE/d ln V is 4.49 eV and its dE/dP is −59.4 meV per GPa."]}, "run_times": {"this_property": ["r²SCAN relaxation in a fixed cell, 7 runs (15 atoms, 162 k-points): from 29 s (3 steps) to 50 s (7 steps) on 16 vCPUs (AMD EPYC), summing to 4.8 min.", "r²SCAN single point with band energies (15 atoms, 36 k-points, bands at 49 k-points): 26 s on 4 vCPUs (AMD EPYC).", "r²SCAN single point with band energies, 2 runs (15 atoms, 36 k-points): 11 s (bands at 49 k-points) and 12 s (bands at 48 k-points) on 16 vCPUs (AMD EPYC).", "Together these used 85 vCPU-minutes."]}}